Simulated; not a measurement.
{"formula": "NaTl2PbBr5", "space_group": "Cmc2_1", "property": "Bader charges", "method": {"name": "r²SCAN+rVV10, with Bader's analysis of the density", "program": "our DFT code", "known_error": "In our tests on over 100 crystals, our DFT code's and VASP's mean charges of an element differed by 0.01 e in the median, and by about 0.3 e at most, in perchlorates, where our DFT code's match a calculation with all the electrons."}, "notes": ["Sites are numbered by element in the order of the structure's list, and are given only where an element's atoms differ by 0.05 e or more.", "A Bader charge is not an oxidation state: in a salt it's usually smaller, and in an alloy it also counts how the atoms share the space.", "Our own script averages the atoms' charges, and gives any maximum of the density on a bond between two like atoms of a non-metal or metalloid to those atoms.", "The values leave out spin–orbit coupling.", "The remaining notes are on the crystal's structure and ground state.", "Without spin–orbit coupling, the gap in r²SCAN+rVV10 of a halide of Tl or Pb is typically about 10% too narrow.", "With spin–orbit coupling a gap in r²SCAN+rVV10 is usually too narrow, so it needn't be nearer the real one than the gap without."], "caution": "The crystal's structure or ground state is in some doubt; see the notes after the results.", "values": {"mean_charges_e": {"Na": 0.86, "Tl": 0.7, "Pb": 1.19, "Br": -0.69}, "charges_of_unlike_sites_e": {"Br1": -0.7, "Br2": -0.71, "Br3": -0.68, "Br4": -0.64, "Br5": -0.72}, "mean_basin_volumes_Å3": {"Na": 9.8, "Tl": 32.3, "Pb": 25.6, "Br": 38.7}}, "structure": {"cell": {"a": 4.456, "b": 18.972, "c": 13.892}, "sites": [["Na", "4a", 0, 0.0316, 0], ["Tl", "4a", 0, 0.3701, 0.1553], ["Tl", "4a", 0, 0.402, 0.7741], ["Pb", "4a", 0, 0.2834, 0.4429], ["Br", "4a", 0, 0.01, 0.6888], ["Br", "4a", 0, 0.1219, 0.4549], ["Br", "4a", 0, 0.184, 0.0871], ["Br", "4a", 0, 0.2246, 0.7936], ["Br", "4a", 0, 0.4345, 0.3927]], "relaxed_in": "r²SCAN+rVV10", "starting_structure": "a calculated one from the Alexandria database"}, "ground_state": {"method": "r²SCAN+rVV10", "program": "our DFT code", "energy_above_hull_meV_per_atom": 40, "magnetic_order": "none"}, "notes_on_the_results": {"notes": ["The remaining notes are on the crystal's structure and ground state.", "The crystal's relaxation moved far from the starting structure."]}, "run_times": {"this_property": ["Our DFT code, r²SCAN+rVV10 single point with Bader charges (18 atoms, 80 k-points): 24 s on 16 vCPUs (Intel Xeon)."]}}